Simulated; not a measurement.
{"formula": "CrH", "space_group": "P6_3/mmc", "property": "relaxed structure and ground state", "method": {"name": "SCAN", "program": "VASP 6.6.1", "in_general": "The crystal is relaxed with density functional theory in VASP, a plane-wave PAW code, using SCAN, a meta-GGA functional, with spin. DFT starts from a learned potential's guess (PET-MAD or PET-OMat) where that lies near the starting structure, and from the starting structure too where the guess goes far. A few collinear magnetic orders are tried wherever a moment survives, and the relaxation keeps the starting symmetry unless such an order lowers it. All this is at 0 K, for perfectly ordered crystals, without zero-point energy, spin–orbit coupling, a Hubbard U or long-range dispersion forces. VASP gives the energies, forces and stresses, and our own optimiser moves the atoms and the cell, with the stress corrected for the finite cutoff."}, "values": {"volume_Å3_per_atom": 7.59, "density_g_per_cm3": 5.8, "formation_energy_eV_per_atom": 0.05, "band_gap_eV": 0.0, "magnetic_order": "antiferromagnetic", "net_spin_moment_μB_per_formula_unit": 0.0, "largest_atomic_spin_moment_μB": 2.23}, "structure": {"cell": {"a": 2.79, "c": 4.503}, "sites": [["Cr", "2c", "1/3", "2/3", 0.25], ["H", "2a", 0, 0, 0]], "relaxed_in": "SCAN", "starting_structure": "a calculated one from the Alexandria database", "before_relaxation": {"space_group": "P6_3/mmc", "cell": {"a": 2.67, "c": 4.35}, "sites": [["Cr", "2c", "1/3", "2/3", 0.25], ["H", "2a", 0, 0, 0]]}}, "notes_on_the_results": {"notes": ["Relaxed CrH: space group P6_3/mmc, 4 atoms in the primitive cell, 7.59 Å³ per atom, 5.80 g/cm³", "Neighbours: Cr has 6 H at 1.96 Å and 12 Cr (6 at 2.77 and 6 at 2.79 Å) [distorted CrH₆ trigonal prism]. H has 6 Cr at 1.96 Å.", "Formation energy: 0.050 eV per atom, from antiferromagnetic bcc Cr (space group Im-3m) and H₂ molecules.", "Magnetism: antiferromagnetic, with no net moment. Spins are opposed in 2/3 of the Cr–Cr pairs at 2.77 Å and in 2/3 at 2.79 Å. The spins form alternating (110) layers, 1.4 Å apart. The moments within atomic spheres, whose radii are about 0.4 of each atom's shortest bond and so grow with it, are Cr ±2.23 μB.", "This is the lowest state found from 22 collinear starts. On one structure close to the final one, rougher runs with fewer k-points give the states these energies in meV per Cr, by the share of Cr–Cr pairs that are opposed: this order (2/3 at 2.77 Å and 2/3 at 2.79 Å), −375; half at 2.77 Å and 2/3 at 2.79 Å, −266; all at 2.77 Å and none at 2.79 Å, −115; 1/3 at 2.77 Å and 2/3 at 2.79 Å (1.8 μB on Cr), −114; parallel (0.3 μB on Cr), 0. With each relaxed and with the full k-points, this state lies 166 meV per Cr below the state without moments. The list leaves out further states, from −73 up.", "This order strains the crystal by up to 0.4% and shifts atoms by up to 0.06 Å, which is averaged out in the structure above. Before that averaging, Cr has 6 H (2 at 1.92 and 4 at 1.99 Å).", "Band gap (SCAN): none, so it is a metal. The density of states at the Fermi level, averaged over about 0.1 eV, is 0.34 per eV per atom."]}, "run_times": {"this_calculation": ["VASP, SCAN single point, 27 runs (light settings): from 31 s (4 atoms, 1,152 k-points) to 38 min (16 atoms, 288 k-points, spin-polarised) on 4 vCPUs, summing to 3.7 h.", "VASP, SCAN single point, 3 runs (spin-polarised): from 5.2 min (8 atoms, 672 k-points) to 12 min (16 atoms, 288 k-points, light settings) on 16 vCPUs, summing to 25 min.", "The learned potential PET-OMat, finite-difference Hessian to precondition DFT's relaxation, 11 runs: from 7 s (4 atoms) to 16 s (8 atoms) on 4 vCPUs, summing to 2.1 min.", "VASP, SCAN relaxation, 3 runs (4 atoms, 847 k-points): from 1.8 min (4 steps) to 11 min (spin-polarised, 5 steps) on 4 vCPUs (Intel Xeon), summing to 24 min.", "VASP, SCAN relaxation, 8 runs: from 2.4 min (4 atoms, 5,200 k-points, 4 steps) to 83 min (8 atoms, 400 k-points, spin-polarised, 9 steps) on 16 vCPUs, summing to 3.7 h.", "VASP, SCAN single point with band energies (8 atoms, 672 k-points, bands at 320 k-points, spin-polarised): 9.0 min on 16 vCPUs (AMD EPYC).", "Together these used 85 vCPU-hours."]}}